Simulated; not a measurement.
{"formula": "BaTh2S5", "space_group": "P2_1/c", "property": "spin–orbit splittings at the band edges", "method": {"name": "r²SCAN with spin–orbit coupling", "program": "dft", "known_error": "In our tests on 11 semiconductors with no atom heavier than tellurium, r²SCAN's split-off energies were typically 5% under the measured ones (in Carrier and Wei, arXiv:cond-mat/0403409), while its gaps are usually too narrow, and its spin splittings have had only one test against measurement (Sakano et al., arXiv:1205.3005)."}, "notes": ["The bands, and so the gap, were made self-consistent with spin–orbit coupling, with no atom moved.", "The crystal has an inversion, which with time reversal keeps every level twofold, so no band's spins are split.", "The remaining notes are on the crystal's structure and ground state.", "The gap in r²SCAN+rVV10 is typically 20 to 30% too narrow, by our tests."], "caution": "Some of these results are doubtful; see the notes after them.", "structure": {"cell": {"a": 8.628, "b": 7.648, "c": 12.095, "beta": 90.34}, "sites": [["Ba", "4e", 0.0093, 0.0509, 0.3319], ["Th", "4e", 0.252, 0.5695, 0.491], ["Th", "4e", 0.4983, 0.5213, 0.1784], ["S", "4e", 0.0374, 0.1764, 0.0778], ["S", "4e", 0.2725, 0.6913, 0.7165], ["S", "4e", 0.2831, 0.1658, 0.812], ["S", "4e", 0.2882, 0.5474, 0.9981], ["S", "4e", 0.4593, 0.1608, 0.1003]], "relaxed_in": "r²SCAN+rVV10", "starting_structure": "a calculated one from the Materials Project"}, "values": {"r²SCAN_gap_without_the_coupling_eV": 2.09, "r²SCAN_gap_with_the_coupling_eV": 2.06, "valence_top_at": "Γ", "conduction_bottom_at": "Γ", "valence_spin_splitting_meV": 0, "valence_spin_splitting_coefficient_α_eV_Å": 0, "conduction_spin_splitting_meV": 0, "conduction_spin_splitting_coefficient_α_eV_Å": 0}, "ground_state": {"method": "r²SCAN+rVV10", "program": "dft", "energy_above_hull_meV_per_atom": 0, "magnetic_order": "none"}, "notes_on_the_results": {"notes": ["Without the coupling, the valence edge at Γ has three levels within 312 meV. With it, the second pair of levels there lies 180 meV lower than the first, and the third 380 meV lower. The closest fit to one threefold level has a split-off energy of 174 meV. That doesn't count as a value, since levels so far apart may be unrelated, and fit by chance.", "Without the coupling, the conduction edge isn't a threefold level that lies clear of the other bands, so it gets no split-off energy."]}, "run_times": {"this_property": ["r²SCAN single point (32 atoms, 18 k-points): 39 s on 4 vCPUs (AMD EPYC).", "r²SCAN single point (32 atoms, 48 k-points): 19 s on 16 vCPUs (AMD EPYC).", "r²SCAN single point with band energies, 2 runs (32 atoms, 18 k-points): 26 s (bands at 5 k-points) and 53 s (bands at 58 k-points) on 16 vCPUs (AMD EPYC).", "r²SCAN+SOC single point with band energies (32 atoms, 18 k-points, with a search for the band edges over many further k-points): 2.2 min on 16 vCPUs (AMD EPYC).", "Together these used 64 vCPU-minutes."]}}